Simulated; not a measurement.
{"material": "amorphous Si₆₅Sr₃₅ oxynitride with 36% N", "family": "silicate glasses and oxynitrides", "design": {"base": "Si", "second": "Sr", "second_percent": 35, "third": null, "third_percent": 0, "fourth": null, "fourth_percent": 0, "nitrogen": 36}, "nominal_atomic_percent": {"N": 20.99, "O": 37.31, "Si": 27.1, "Sr": 14.59}, "method": "One cell of this glass, which learned potentials quenched from the melt and DFT then relaxed. One cell's values scatter about the glass's. Springs kept the hot anions from pairing. So fast a quench leaves more disorder than a real glass has, and the composition may really crystallise or unmix. VASP then calculated the cells in r²SCAN+rVV10 at one k-point, without spin. A cell counts as relaxed if no force is over 0.15 eV/Å. A learned potential proposes how the ions follow a strain or a field, and directions in which it slides are pinned. That can leave one cell's modulus a fifth too high. The moduli are Voigt's averages, an upper bound. Neighbours are counted within 1.32 times the cation's usual distance to its three nearest anions, and their means are over the cations. The mean bond length averages each kind of bond's median. The formation energy is from the elements' crystals and molecules, whose runs had their own cutoff and k-meshes, with no correction. The electrons' responses are plain r²SCAN's. The spectrum is of independent electrons on a finer mesh, with the empty bands raised by HSE06's shift. Tauc's line is fitted where α is 30,000 to 200,000 per cm, and no gap is given where it ends well below the cells' lowest transitions. The index is at 633 nm, from ε∞ in a finite field, with that spectrum's dispersion.", "check_against_measurements": {"summary": "Against measurements on dense films and bulk glasses of oxides and oxynitrides, this method's mean error, and its root-mean-square error in a change, were: density 1% low and 5% (45 cases); Young's modulus 18% low and 21% (29 cases); index 1% high and 3% (34 cases); dielectric constant κ 3% low and 37% (76 cases); Tauc gap 13% low and 23% (31 cases, and 1 with no value). Over amorphous materials of all sorts, they were 1% high and 2% for 50 bond lengths, and 1% high and 13% for 53 coordination numbers. No formation energy or thermal conductivity was compared.", "properties": {"density": {"bar": "met", "least_change_taken_as_resolved": "12%"}, "Young's modulus": {"bar": "missed, with an error in a change of 21% (23% among films), against a bar of 11% and 64% for predicting no change", "least_change_taken_as_resolved": "26%"}, "refractive index": {"bar": "missed, with an error in a change of 4.1% among films, against a bar of 3.5% and 19% for predicting no change", "least_change_taken_as_resolved": "7%"}, "dielectric constant κ": {"bar": "missed, with an error in a change of 37% (45% among films), against a bar of 15% and 90% for predicting no change", "least_change_taken_as_resolved": "45%"}, "Tauc gap": {"bar": "missed, with an error in a change of 23%, against a bar of 9% and 39% for predicting no change", "least_change_taken_as_resolved": "26%"}, "mean bond length": {"bar": "missed, with an error in a change of 2.7% among films, against a bar of 2% and 22% for predicting no change", "least_change_taken_as_resolved": "4%"}, "mean coordination number": {"bar": "missed, with an error in a change of 13% (15% among films), against a bar of 10% and 69% for predicting no change", "least_change_taken_as_resolved": "17%"}}}, "atoms_in_the_cell": {"N": 20, "O": 36, "Si": 26, "Sr": 14}, "density_g_per_cm3": 3.415, "youngs_modulus_gpa": 82.037, "mean_coordination": 4.8, "mean_bond_length_angstrom": 2.111, "formation_energy_ev_per_atom": -2.433, "static_dielectric_constant": 9.748, "refractive_index": 1.749, "tauc_gap_ev": 4.634, "bulk_modulus_gpa": 67.544, "shear_modulus_gpa": 31.612, "electronic_dielectric_constant": 2.991, "hse06_gap_between_levels_at_gamma_ev": 3.918, "failures": [], "structure_from_the_learned_potential": {"cubic_cell_side_angstrom": 11.121, "positions_angstrom": {"N": [[1.288, 1.711, 6.248], [6.039, 0.948, 6.826], [3.494, 1.036, 1.35], [0.595, 8.865, 1.407], [10.756, 3.962, 10.982], [2.21, 10.857, 8.101], [6.315, 5.712, 8.407], [0.645, 5.028, 2.157], [8.36, 4.887, 1.065], [8.3, 3.615, 9.553], [0.769, 2.169, 1.79], [8.062, 0.593, 8.828], [10.314, 6.761, 0.438], [8.197, 6.448, 9.797], [8.787, 1.891, 0.22], [5.848, 0.354, 4.167], [8.012, 10.195, 6.359], [1.766, 5.933, 10.727], [5.234, 9.431, 6.383], [2.704, 2.191, 3.732]], "O": [[5.684, 3.265, 8.293], [6.333, 8.91, 3.53], [5.007, 3.29, 5.733], [3.966, 5.04, 1.307], [0.44, 5.834, 8.245], [8.666, 1.854, 6.487], [9.608, 3.195, 2.582], [3.331, 9.334, 1.523], [7.158, 7.626, 5.776], [1.989, 8.525, 3.766], [6.908, 6.481, 3.441], [2.348, 4.121, 5.588], [7.929, 10.852, 2.437], [7.106, 8.404, 8.237], [3.63, 2.069, 7.601], [8.879, 8.501, 4.217], [7.77, 7.682, 1.021], [9.838, 9.492, 10.711], [0.687, 1.433, 10.264], [3.57, 0.271, 5.759], [4.431, 5.659, 4.817], [4.127, 4.712, 9.886], [9.99, 10.883, 4.408], [7.185, 3.664, 3.353], [5.639, 7.784, 10.283], [8.752, 5.189, 7.349], [9.183, 5.383, 3.895], [2.679, 7.295, 8.282], [2.271, 3.379, 11.036], [4.534, 10.631, 10.534], [1.564, 10.913, 2.77], [10.513, 9.083, 6.26], [5.648, 10.33, 1.595], [0.277, 3.296, 4.354], [0.579, 8.101, 9.663], [3.945, 5.061, 7.325]], "Si": [[1.467, 6.704, 9.154], [1.721, 2.715, 4.952], [7.938, 5.061, 8.74], [3.883, 4.536, 5.788], [1.892, 9.313, 2.326], [0.334, 5.44, 0.544], [9.351, 9.72, 5.311], [6.805, 8.965, 6.693], [5.18, 11.013, 5.656], [8.606, 6.49, 0.381], [2.214, 1.321, 2.408], [3.059, 4.844, 0.012], [4.956, 4.737, 8.538], [8.487, 4.457, 2.777], [5.148, 2.324, 7.085], [6.472, 10.474, 3.008], [8.241, 1.915, 9.775], [7.753, 0.692, 7.14], [7.371, 7.822, 4.116], [4.177, 10.68, 0.982], [0.124, 3.535, 2.72], [9.077, 3.6, 0.1], [6.681, 7.157, 9.275], [10.927, 8.35, 0.034], [2.584, 0.896, 7.001], [0.769, 2.686, 0.132]], "Sr": [[3.954, 9.207, 8.793], [3.204, 1.415, 9.918], [10.22, 0.034, 1.643], [3.439, 7.646, 5.732], [7.066, 5.084, 5.426], [7.371, 9.898, 10.965], [1.134, 10.495, 5.151], [11.008, 10.801, 8.834], [5.349, 7.153, 1.627], [4.829, 3.03, 2.762], [10.7, 3.669, 7.093], [9.815, 7.406, 7.892], [10.82, 7.075, 3.215], [8.279, 1.562, 4.104]]}}, "structure_relaxed_by_dft": {"cubic_cell_side_angstrom": 11.1, "positions_angstrom": {"N": [[1.328, 1.749, 6.268], [6.092, 0.971, 6.757], [3.484, 1.048, 1.327], [0.578, 8.863, 1.337], [10.728, 3.948, 10.935], [2.213, 10.785, 8.048], [6.263, 5.634, 8.363], [0.623, 5.032, 2.132], [8.324, 4.881, 1.042], [8.3, 3.593, 9.517], [0.748, 2.179, 1.783], [8.021, 0.556, 8.827], [10.281, 6.747, 0.391], [8.153, 6.416, 9.748], [8.731, 1.887, 0.229], [5.825, 0.401, 4.106], [8.04, 10.156, 6.327], [1.784, 5.914, 10.701], [5.26, 9.446, 6.338], [2.679, 2.144, 3.738]], "O": [[5.675, 3.141, 8.458], [6.311, 8.919, 3.496], [5.036, 3.374, 5.854], [3.852, 5.044, 1.487], [0.435, 5.795, 8.225], [8.759, 1.8, 6.519], [9.576, 3.219, 2.595], [3.32, 9.326, 1.46], [7.206, 7.619, 5.717], [1.963, 8.542, 3.7], [6.808, 6.47, 3.396], [2.406, 4.173, 5.513], [7.918, 10.86, 2.4], [7.069, 8.346, 8.182], [3.675, 1.98, 7.591], [8.85, 8.506, 4.099], [7.733, 7.675, 0.995], [9.797, 9.45, 10.608], [0.68, 1.422, 10.234], [3.572, 0.253, 5.711], [4.488, 5.849, 5.279], [4.292, 4.697, 10.133], [9.96, 10.877, 4.353], [7.16, 3.678, 3.367], [5.599, 7.735, 10.235], [8.724, 5.161, 7.305], [9.134, 5.463, 3.841], [2.696, 7.247, 8.228], [2.272, 3.37, 11.023], [4.542, 10.633, 10.472], [1.535, 10.902, 2.69], [10.525, 8.995, 6.127], [5.64, 10.32, 1.556], [0.292, 3.316, 4.357], [0.595, 8.068, 9.602], [3.752, 4.768, 7.625]], "Si": [[1.487, 6.662, 9.116], [1.741, 2.745, 4.957], [7.913, 5.024, 8.698], [3.867, 4.59, 6.015], [1.872, 9.311, 2.251], [0.324, 5.433, 0.52], [9.339, 9.678, 5.233], [6.814, 8.939, 6.641], [5.196, 11.018, 5.605], [8.571, 6.479, 0.352], [2.192, 1.332, 2.379], [3.049, 4.833, 0.12], [4.953, 4.626, 8.691], [8.448, 4.483, 2.759], [5.191, 2.31, 7.136], [6.462, 10.479, 2.967], [8.208, 1.894, 9.751], [7.781, 0.661, 7.128], [7.347, 7.805, 4.044], [4.174, 10.677, 0.944], [0.117, 3.547, 2.725], [9.048, 3.592, 0.093], [6.638, 7.101, 9.22], [10.896, 8.324, 11.074], [2.606, 0.863, 6.968], [0.759, 2.683, 0.125]], "Sr": [[3.972, 9.168, 8.759], [3.188, 1.42, 9.882], [10.189, 0.031, 1.603], [3.33, 7.829, 5.705], [7.006, 5.121, 5.426], [7.341, 9.87, 10.891], [1.107, 10.553, 5.063], [11.013, 10.766, 8.774], [5.295, 7.147, 1.589], [4.825, 2.946, 2.805], [10.678, 3.599, 7.205], [9.8, 7.374, 7.835], [10.837, 7.09, 3.197], [8.275, 1.588, 4.118]]}}, "run_times": ["melt and quench on the learned potential PET-MAD-S 1.6 (with VASP's single points, to correct its pressure), 6 runs (96 to 103 atoms): 5,658 to 7,121 s each on 4 vCPUs (AMD EPYC).", "r²SCAN+rVV10 relaxation in VASP, 6 runs (96 to 103 atoms): 262 to 3,908 s each on 16 vCPUs (AMD EPYC, Intel Xeon).", "r²SCAN response to a field in VASP, 4 runs (96 to 103 atoms): 824 to 1,722 s each on 16 vCPUs (AMD EPYC, Intel Xeon).", "r²SCAN+rVV10 force constants in VASP, 4 runs (96 to 103 atoms): 535 to 687 s each on 16 vCPUs (AMD EPYC).", "r²SCAN+rVV10 elastic constants in VASP, 6 runs (96 to 103 atoms): 642 to 1,320 s each on 16 vCPUs (AMD EPYC, Intel Xeon).", "HSE06 levels in VASP, 4 runs (96 to 103 atoms): 128 to 265 s each on 16 vCPUs (AMD EPYC, Intel Xeon).", "r²SCAN optical spectrum in VASP, 4 runs (96 to 103 atoms): 468 to 944 s each on 16 vCPUs (AMD EPYC)."]}